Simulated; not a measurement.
{"formula": "Zr2Co3Si", "space_group": "P6_3/mmc", "property": "Bader charges", "method": {"name": "r²SCAN, with Bader's analysis of the density", "program": "our DFT code", "known_error": "In our tests on over 100 crystals, our DFT code's and VASP's mean charges of an element differed by 0.01 e in the median, and by about 0.3 e at most, in perchlorates, where our DFT code's match a calculation with all the electrons."}, "notes": ["A Bader charge is not an oxidation state: in a salt it's usually smaller, and in an alloy it also counts how the atoms share the space.", "Our own script averages the atoms' charges, and gives any maximum of the density on a bond between two like atoms of a non-metal or metalloid to those atoms.", "Electrons between the atoms, as in an electride, count as an atom's unless the density has a maximum there.", "The remaining notes are on the crystal's structure and ground state.", "r²SCAN puts the magnetic metals Cr, Fe and Co too low in energy beside many of their compounds, so one that has been made can seem unstable, most of all where that element is among its competing phases."], "values": {"mean_charges_e": {"Zr": 1.45, "Co": -0.82, "Si": -0.44}, "mean_basin_volumes_Å3": {"Zr": 13.2, "Co": 13.7, "Si": 14.2}}, "structure": {"cell": {"a": 5, "c": 7.549}, "sites": [["Zr", "4f", "1/3", "2/3", 0.0608], ["Co", "6h", 0.8317, 0.6634, 0.25], ["Si", "2a", 0, 0, 0]], "relaxed_in": "r²SCAN", "starting_structure": "a calculated one from the Open Quantum Materials Database"}, "ground_state": {"method": "r²SCAN", "program": "our DFT code", "energy_above_hull_meV_per_atom": 48, "magnetic_order": "none"}, "run_times": {"this_property": ["Our DFT code, r²SCAN single point with Bader charges (12 atoms, 700 k-points): 29 s on 4 vCPUs (AMD EPYC)."]}}